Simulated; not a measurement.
{"series": "Be on C's site in 4H-SiC, at each charge, as a scatterer of heat", "what_changes": "the charge", "about": "These values are gathered from the members' own records, and the series may have further members that aren't given here. A pair of members is compared in the methods that have both. The methods disagree on it if two put it in opposite orders, each by more than any stated margin, and it's otherwise too close to tell if one is within that margin. Signs are counted likewise. A percentage is null where the mean size is within the margin. Agreement between methods doesn't show that they're right.", "quantities": [{"quantity": "the thermal resistivity that 1e20 defects per cm³ add at 300 K, in m K/kW", "methods_and_checks": ["Each value is from VASP's force constants in that method, our T-matrix for one defect, and phono3py's Boltzmann equation, with our own sum over the three lowest branches. HSE06 and PBEsol take part of their force constants from r²SCAN, so the three aren't independent. Scattering by free carriers is left out, and for dopants that give them the measured added resistivity is typically four times r²SCAN's. For other impurities r²SCAN's is typically off by a factor of 1.6, either way. Both missed our pass mark of 1.5. Defects nearly always lower the conductivity, so the tally of signs says little here."], "members": [{"member": "a charge of +4", "note": "It's at 2a (0, 0, 0.1874). In r²SCAN the guest has moved 1.9 Å off the site of the C that it replaces, so it isn't a plain substitution, and is more like an interstitial beside a vacancy.", "r²SCAN": 3.19, "HSE06": 3.14, "PBEsol": 3.49}, {"member": "a charge of −2", "note": "It's at 2a (0, 0, 0.1874).", "r²SCAN": 1.42, "HSE06": 1.44, "PBEsol": 1.75}], "agreement": {"all methods": {"on_each_member's_sign": {"agree": 2, "disagree": 0}, "on_each_pair's_order": {"agree": 1, "disagree": 0}}, "HSE06 against r²SCAN": {"on_each_member's_sign": {"agree": 2, "disagree": 0}, "on_each_pair's_order": {"agree": 1, "disagree": 0}, "mean_difference": -0.015, "mean_absolute_difference_as_percent_of_the_mean_size": 1.5, "mean_absolute_difference_in_changes_between_members_as_percent_of_their_mean_size": 4.0}, "PBEsol against r²SCAN": {"on_each_member's_sign": {"agree": 2, "disagree": 0}, "on_each_pair's_order": {"agree": 1, "disagree": 0}, "mean_difference": 0.315, "mean_absolute_difference_as_percent_of_the_mean_size": 13.7, "mean_absolute_difference_in_changes_between_members_as_percent_of_their_mean_size": 1.7}}}, {"quantity": "the fall in the conductivity, as a mean over directions, at 300 K with 1e20 defects per cm³, in per cent", "methods_and_checks": ["Each value is from VASP's force constants in that method, our T-matrix for one defect, and phono3py's Boltzmann equation, with our own sum over the three lowest branches. HSE06 and PBEsol take part of their force constants from r²SCAN, so the three aren't independent. Scattering by free carriers is left out, and for dopants that give them the measured added resistivity is typically four times r²SCAN's. For other impurities r²SCAN's is typically off by a factor of 1.6, either way. Both missed our pass mark of 1.5. Defects nearly always lower the conductivity, so the tally of signs says little here."], "members": [{"member": "a charge of +4", "note": "It's at 2a (0, 0, 0.1874). In r²SCAN the guest has moved 1.9 Å off the site of the C that it replaces, so it isn't a plain substitution, and is more like an interstitial beside a vacancy.", "r²SCAN": 56.8, "HSE06": 58.8, "PBEsol": 59.1}, {"member": "a charge of −2", "note": "It's at 2a (0, 0, 0.1874).", "r²SCAN": 36.8, "HSE06": 39.5, "PBEsol": 42.0}], "agreement": {"margin": 1.0, "all methods": {"on_each_member's_sign": {"agree": 2, "disagree": 0}, "on_each_pair's_order": {"agree": 1, "disagree": 0}}, "HSE06 against r²SCAN": {"on_each_member's_sign": {"agree": 2, "disagree": 0}, "on_each_pair's_order": {"agree": 1, "disagree": 0}, "mean_difference": 2.35, "mean_absolute_difference_as_percent_of_the_mean_size": 5.0, "mean_absolute_difference_in_changes_between_members_as_percent_of_their_mean_size": 3.5}, "PBEsol against r²SCAN": {"on_each_member's_sign": {"agree": 2, "disagree": 0}, "on_each_pair's_order": {"agree": 1, "disagree": 0}, "mean_difference": 3.75, "mean_absolute_difference_as_percent_of_the_mean_size": 8.0, "mean_absolute_difference_in_changes_between_members_as_percent_of_their_mean_size": 14.5}}}, {"quantity": "the guest's mean stiffness against being moved alone, as a change in per cent from that of the atom that it replaces", "methods_and_checks": ["Each value is from VASP's force constants in that method, our T-matrix for one defect, and phono3py's Boltzmann equation, with our own sum over the three lowest branches. HSE06 and PBEsol take part of their force constants from r²SCAN, so the three aren't independent. Scattering by free carriers is left out, and for dopants that give them the measured added resistivity is typically four times r²SCAN's. For other impurities r²SCAN's is typically off by a factor of 1.6, either way. Both missed our pass mark of 1.5."], "members": [{"member": "a charge of +4", "note": "It's at 2a (0, 0, 0.1874). In r²SCAN the guest has moved 1.9 Å off the site of the C that it replaces, so it isn't a plain substitution, and is more like an interstitial beside a vacancy.", "r²SCAN": -55.0, "HSE06": -54.0, "PBEsol": -53.0}, {"member": "a charge of −2", "note": "It's at 2a (0, 0, 0.1874).", "r²SCAN": -4.0, "HSE06": -5.0, "PBEsol": -6.0}], "agreement": {"margin": 2.0, "all methods": {"on_each_member's_sign": {"agree": 2, "disagree": 0}, "on_each_pair's_order": {"agree": 1, "disagree": 0}}, "HSE06 against r²SCAN": {"on_each_member's_sign": {"agree": 2, "disagree": 0}, "on_each_pair's_order": {"agree": 1, "disagree": 0}, "mean_difference": 0.0, "mean_absolute_difference_as_percent_of_the_mean_size": 3.4, "mean_absolute_difference_in_changes_between_members_as_percent_of_their_mean_size": 3.9}, "PBEsol against r²SCAN": {"on_each_member's_sign": {"agree": 2, "disagree": 0}, "on_each_pair's_order": {"agree": 1, "disagree": 0}, "mean_difference": 0.0, "mean_absolute_difference_as_percent_of_the_mean_size": 6.8, "mean_absolute_difference_in_changes_between_members_as_percent_of_their_mean_size": 7.8}}}]}